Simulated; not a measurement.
{"series": "Core levels after adsorption of pyridine on α-cristobalite SiO₂(101)", "what_changes": "how the surface is ended", "about": "These values are gathered from the members' own records, and the series may have further members that aren't given here. A pair of members is compared in the methods that have both. The methods disagree on it if two put it in opposite orders, each by more than any stated margin, and it's otherwise too close to tell if one is within that margin. Signs are counted likewise. A percentage is null where the mean size is within the margin. Agreement between methods doesn't show that they're right.", "quantities": [{"quantity": "N 1s binding energy from the clean face's vacuum level, in eV", "methods_and_checks": ["Plane-wave PAW DFT in VASP 6.6.1, as the difference of total energies with and without a core hole, corrected on a surface for the hole's periodic images. Each functional takes the same structure, which r²SCAN+rVV10 in our DFT code relaxed, mostly from a learned potential's proposal. Each element's binding energies are tied to one measured line, so the functionals' agreement on their size shows little, and it's their changes between members that test them. The runs have a frozen core, and on our test molecules r²SCAN's 2p shifts of Al, Si, P and S were on average 6 to 7% larger than all-electron PySCF's, by up to 0.6 eV, and some metals' were off by as large a share or more. A small shift whose initial- and final-state parts nearly cancel can be off by a larger one. A member with unlike atoms of an element gives the sort that its note names. Unless the quantity names an element, that atom can be of another element from one member to the next, as the one that binds comes first. Outside metals each face has its own zero, its vacuum level, so a change of binding energy between faces includes that of their potentials, and spectra wouldn't show it as it stands. Members can differ in their site and coverage, and their own records have the known errors."], "members": [{"member": "α-cristobalite SiO₂(101) with 4.9 F per nm²", "note": "1s of N in pyridine, bonded to 2 C, and to Si of the surface; its sort is unchecked against measurements", "r²SCAN": 406.33, "HSE06": 406.39, "PBEsol": 406.39}, {"member": "α-cristobalite SiO₂(101) with 4.9 single silanols per nm²", "note": "1s of N in pyridine (which has no bond to the surface), bonded to 2 C; its sort is unchecked against measurements", "r²SCAN": 405.05, "HSE06": 405.09, "PBEsol": 405.13}, {"member": "α-cristobalite SiO₂(101) with 2.4 OSiMe₃ and 2.4 OH per nm²", "note": "1s of N in pyridine (which has no bond to the surface), bonded to 2 C; its sort is unchecked against measurements", "r²SCAN": 404.48, "HSE06": 404.53, "PBEsol": 404.55}], "agreement": {"margin": 0.1, "all methods": {"on_each_member's_sign": {"agree": 3, "disagree": 0}, "on_each_pair's_order": {"agree": 3, "disagree": 0}}, "HSE06 against r²SCAN": {"on_each_member's_sign": {"agree": 3, "disagree": 0}, "on_each_pair's_order": {"agree": 3, "disagree": 0}, "mean_difference": 0.05, "mean_absolute_difference_as_percent_of_the_mean_size": 0.0, "mean_absolute_difference_in_changes_between_members_as_percent_of_their_mean_size": 1.1}, "PBEsol against r²SCAN": {"on_each_member's_sign": {"agree": 3, "disagree": 0}, "on_each_pair's_order": {"agree": 3, "disagree": 0}, "mean_difference": 0.07, "mean_absolute_difference_as_percent_of_the_mean_size": 0.0, "mean_absolute_difference_in_changes_between_members_as_percent_of_their_mean_size": 1.1}}}, {"quantity": "shift from free pyridine's N bonded to 2 C, in eV", "methods_and_checks": ["Plane-wave PAW DFT in VASP 6.6.1, as the difference of total energies with and without a core hole, corrected on a surface for the hole's periodic images. Each functional takes the same structure, which r²SCAN+rVV10 in our DFT code relaxed, mostly from a learned potential's proposal. Each element's binding energies are tied to one measured line, so the functionals' agreement on their size shows little, and it's their changes between members that test them. The runs have a frozen core, and on our test molecules r²SCAN's 2p shifts of Al, Si, P and S were on average 6 to 7% larger than all-electron PySCF's, by up to 0.6 eV, and some metals' were off by as large a share or more. A small shift whose initial- and final-state parts nearly cancel can be off by a larger one. A member with unlike atoms of an element gives the sort that its note names. Unless the quantity names an element, that atom can be of another element from one member to the next, as the one that binds comes first. Outside metals each face has its own zero, its vacuum level, so a change of binding energy between faces includes that of their potentials, and spectra wouldn't show it as it stands. Members can differ in their site and coverage, and their own records have the known errors."], "members": [{"member": "α-cristobalite SiO₂(101) with 4.9 F per nm²", "note": "1s of N in pyridine, bonded to 2 C, and to Si of the surface; counted from free pyridine's N bonded to 2 C; its sort is unchecked against measurements", "r²SCAN": 1.75, "HSE06": 1.78, "PBEsol": 1.71}, {"member": "α-cristobalite SiO₂(101) with 4.9 single silanols per nm²", "note": "1s of N in pyridine (which has no bond to the surface), bonded to 2 C; counted from free pyridine's N bonded to 2 C; its sort is unchecked against measurements", "r²SCAN": 0.47, "HSE06": 0.47, "PBEsol": 0.44}, {"member": "α-cristobalite SiO₂(101) with 2.4 OSiMe₃ and 2.4 OH per nm²", "note": "1s of N in pyridine (which has no bond to the surface), bonded to 2 C; counted from free pyridine's N bonded to 2 C; its sort is unchecked against measurements", "r²SCAN": -0.1, "HSE06": -0.08, "PBEsol": -0.13}], "agreement": {"margin": 0.1, "all methods": {"on_each_member's_sign": {"agree": 2, "disagree": 0, "too_close_to_tell": 1}, "on_each_pair's_order": {"agree": 3, "disagree": 0}}, "HSE06 against r²SCAN": {"on_each_member's_sign": {"agree": 2, "disagree": 0, "too_close_to_tell": 1}, "on_each_pair's_order": {"agree": 3, "disagree": 0}, "mean_difference": 0.0167, "mean_absolute_difference_as_percent_of_the_mean_size": 2.2, "mean_absolute_difference_in_changes_between_members_as_percent_of_their_mean_size": 1.6}, "PBEsol against r²SCAN": {"on_each_member's_sign": {"agree": 2, "disagree": 0, "too_close_to_tell": 1}, "on_each_pair's_order": {"agree": 3, "disagree": 0}, "mean_difference": -0.0333, "mean_absolute_difference_as_percent_of_the_mean_size": 4.3, "mean_absolute_difference_in_changes_between_members_as_percent_of_their_mean_size": 0.5}}}, {"quantity": "C 1s binding energy from the clean face's vacuum level, in eV", "methods_and_checks": ["Plane-wave PAW DFT in VASP 6.6.1, as the difference of total energies with and without a core hole, corrected on a surface for the hole's periodic images. Each functional takes the same structure, which r²SCAN+rVV10 in our DFT code relaxed, mostly from a learned potential's proposal. Each element's binding energies are tied to one measured line, so the functionals' agreement on their size shows little, and it's their changes between members that test them. The runs have a frozen core, and on our test molecules r²SCAN's 2p shifts of Al, Si, P and S were on average 6 to 7% larger than all-electron PySCF's, by up to 0.6 eV, and some metals' were off by as large a share or more. A small shift whose initial- and final-state parts nearly cancel can be off by a larger one. A member with unlike atoms of an element gives the sort that its note names. Unless the quantity names an element, that atom can be of another element from one member to the next, as the one that binds comes first. Outside metals each face has its own zero, its vacuum level, so a change of binding energy between faces includes that of their potentials, and spectra wouldn't show it as it stands. Members can differ in their site and coverage, and their own records have the known errors."], "members": [{"member": "α-cristobalite SiO₂(101) with 4.9 F per nm²", "note": "1s of C in pyridine, bonded to H, N and C; its sort is unchecked against measurements", "r²SCAN": 292.41, "HSE06": 292.49, "PBEsol": 292.4}, {"member": "α-cristobalite SiO₂(101) with 4.9 single silanols per nm²", "note": "1s of C in pyridine (which has no bond to the surface), bonded to H, N and C; its sort is unchecked against measurements", "r²SCAN": 291.45, "HSE06": 291.5, "PBEsol": 291.45}, {"member": "α-cristobalite SiO₂(101) with 2.4 OSiMe₃ and 2.4 OH per nm²", "note": "1s of C in pyridine (which has no bond to the surface), bonded to H, N and C; its sort is unchecked against measurements", "r²SCAN": 290.91, "HSE06": 290.97, "PBEsol": 290.91}], "agreement": {"margin": 0.1, "all methods": {"on_each_member's_sign": {"agree": 3, "disagree": 0}, "on_each_pair's_order": {"agree": 3, "disagree": 0}}, "HSE06 against r²SCAN": {"on_each_member's_sign": {"agree": 3, "disagree": 0}, "on_each_pair's_order": {"agree": 3, "disagree": 0}, "mean_difference": 0.0633, "mean_absolute_difference_as_percent_of_the_mean_size": 0.0, "mean_absolute_difference_in_changes_between_members_as_percent_of_their_mean_size": 2.0}, "PBEsol against r²SCAN": {"on_each_member's_sign": {"agree": 3, "disagree": 0}, "on_each_pair's_order": {"agree": 3, "disagree": 0}, "mean_difference": -0.00333, "mean_absolute_difference_as_percent_of_the_mean_size": 0.0, "mean_absolute_difference_in_changes_between_members_as_percent_of_their_mean_size": 0.7}}}, {"quantity": "shift from free pyridine's C bonded to H, N and C, in eV", "methods_and_checks": ["Plane-wave PAW DFT in VASP 6.6.1, as the difference of total energies with and without a core hole, corrected on a surface for the hole's periodic images. Each functional takes the same structure, which r²SCAN+rVV10 in our DFT code relaxed, mostly from a learned potential's proposal. Each element's binding energies are tied to one measured line, so the functionals' agreement on their size shows little, and it's their changes between members that test them. The runs have a frozen core, and on our test molecules r²SCAN's 2p shifts of Al, Si, P and S were on average 6 to 7% larger than all-electron PySCF's, by up to 0.6 eV, and some metals' were off by as large a share or more. A small shift whose initial- and final-state parts nearly cancel can be off by a larger one. A member with unlike atoms of an element gives the sort that its note names. Unless the quantity names an element, that atom can be of another element from one member to the next, as the one that binds comes first. Outside metals each face has its own zero, its vacuum level, so a change of binding energy between faces includes that of their potentials, and spectra wouldn't show it as it stands. Members can differ in their site and coverage, and their own records have the known errors."], "members": [{"member": "α-cristobalite SiO₂(101) with 4.9 F per nm²", "note": "1s of C in pyridine, bonded to H, N and C; counted from free pyridine's C bonded to H, N and C; its sort is unchecked against measurements", "r²SCAN": 1.07, "HSE06": 1.09, "PBEsol": 1.01}, {"member": "α-cristobalite SiO₂(101) with 4.9 single silanols per nm²", "note": "1s of C in pyridine (which has no bond to the surface), bonded to H, N and C; counted from free pyridine's C bonded to H, N and C; its sort is unchecked against measurements", "r²SCAN": 0.11, "HSE06": 0.11, "PBEsol": 0.06}, {"member": "α-cristobalite SiO₂(101) with 2.4 OSiMe₃ and 2.4 OH per nm²", "note": "1s of C in pyridine (which has no bond to the surface), bonded to H, N and C; counted from free pyridine's C bonded to H, N and C; its sort is unchecked against measurements", "r²SCAN": -0.42, "HSE06": -0.43, "PBEsol": -0.48}], "agreement": {"margin": 0.1, "all methods": {"on_each_member's_sign": {"agree": 2, "disagree": 0, "too_close_to_tell": 1}, "on_each_pair's_order": {"agree": 3, "disagree": 0}}, "HSE06 against r²SCAN": {"on_each_member's_sign": {"agree": 3, "disagree": 0}, "on_each_pair's_order": {"agree": 3, "disagree": 0}, "mean_difference": 0.00333, "mean_absolute_difference_as_percent_of_the_mean_size": 1.9, "mean_absolute_difference_in_changes_between_members_as_percent_of_their_mean_size": 2.0}, "PBEsol against r²SCAN": {"on_each_member's_sign": {"agree": 2, "disagree": 0, "too_close_to_tell": 1}, "on_each_pair's_order": {"agree": 3, "disagree": 0}, "mean_difference": -0.0567, "mean_absolute_difference_as_percent_of_the_mean_size": 10.6, "mean_absolute_difference_in_changes_between_members_as_percent_of_their_mean_size": 0.7}}}, {"quantity": "shift from free pyridine's C bonded to H and 2 C, in eV", "methods_and_checks": ["Plane-wave PAW DFT in VASP 6.6.1, as the difference of total energies with and without a core hole, corrected on a surface for the hole's periodic images. Each functional takes the same structure, which r²SCAN+rVV10 in our DFT code relaxed, mostly from a learned potential's proposal. Each element's binding energies are tied to one measured line, so the functionals' agreement on their size shows little, and it's their changes between members that test them. The runs have a frozen core, and on our test molecules r²SCAN's 2p shifts of Al, Si, P and S were on average 6 to 7% larger than all-electron PySCF's, by up to 0.6 eV, and some metals' were off by as large a share or more. A small shift whose initial- and final-state parts nearly cancel can be off by a larger one. A member with unlike atoms of an element gives the sort that its note names. Unless the quantity names an element, that atom can be of another element from one member to the next, as the one that binds comes first. Outside metals each face has its own zero, its vacuum level, so a change of binding energy between faces includes that of their potentials, and spectra wouldn't show it as it stands. Members can differ in their site and coverage, and their own records have the known errors."], "members": [{"member": "α-cristobalite SiO₂(101) with 4.9 F per nm²", "note": "1s of C in pyridine, bonded to H and 2 C; counted from free pyridine's C bonded to H and 2 C (the one at 290.70 eV in r²SCAN, 1.39 and 1.39 Å from its heavy neighbours); its sort is unchecked against measurements. Of its like atoms that share a line, only the one with the hole gives the shift. They differ in the gas, so a step to another member can include a change of atom.", "r²SCAN": 0.99, "HSE06": 1.0, "PBEsol": 0.93}, {"member": "α-cristobalite SiO₂(101) with 4.9 single silanols per nm²", "note": "1s of C in pyridine (which has no bond to the surface), bonded to H and 2 C; counted from free pyridine's C bonded to H and 2 C (the one at 290.70 eV in r²SCAN, 1.39 and 1.39 Å from its heavy neighbours); its sort is unchecked against measurements. Of its like atoms that share a line, only the one with the hole gives the shift. They differ in the gas, so a step to another member can include a change of atom.", "r²SCAN": 0.09, "HSE06": 0.08, "PBEsol": 0.04}, {"member": "α-cristobalite SiO₂(101) with 2.4 OSiMe₃ and 2.4 OH per nm²", "note": "1s of C in pyridine (which has no bond to the surface), bonded to H and 2 C; counted from free pyridine's C bonded to H and 2 C (the one at 290.70 eV in r²SCAN, 1.39 and 1.39 Å from its heavy neighbours); its sort is unchecked against measurements. Of its like atoms that share a line, only the one with the hole gives the shift. They differ in the gas, so a step to another member can include a change of atom.", "r²SCAN": -0.23, "HSE06": -0.23, "PBEsol": -0.28}], "agreement": {"margin": 0.1, "all methods": {"on_each_member's_sign": {"agree": 2, "disagree": 0, "too_close_to_tell": 1}, "on_each_pair's_order": {"agree": 3, "disagree": 0}}, "HSE06 against r²SCAN": {"on_each_member's_sign": {"agree": 2, "disagree": 0, "too_close_to_tell": 1}, "on_each_pair's_order": {"agree": 3, "disagree": 0}, "mean_difference": 0.0, "mean_absolute_difference_as_percent_of_the_mean_size": 1.5, "mean_absolute_difference_in_changes_between_members_as_percent_of_their_mean_size": 1.6}, "PBEsol against r²SCAN": {"on_each_member's_sign": {"agree": 2, "disagree": 0, "too_close_to_tell": 1}, "on_each_pair's_order": {"agree": 3, "disagree": 0}, "mean_difference": -0.0533, "mean_absolute_difference_as_percent_of_the_mean_size": 12.2, "mean_absolute_difference_in_changes_between_members_as_percent_of_their_mean_size": 0.8}}}]}